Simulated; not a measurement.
{"step": "cyclo[CCCH(O)CHCHCH]* → CHCHCHCCCHO*", "face": "Ir(211)", "about": "Part of a network of reactions for the thermal atomic layer deposition of Ir on itself. The slab was cut from the crystal at rev-vdW-DF2's lattice (a = 3.859 Å), and is 8.5 Å thick, with its lowest 50% of atoms held. It has (111) terraces three atoms wide, between (100) steps. In rev-vdW-DF2's tests of this slab with Cl, CO and an adatom, a finer k-mesh than the energies' moved an energy of adsorption by up to 0.008 eV (0.4%), a wider cell (where the site was the same) by 0.009 eV (0.5%), and more held layers by 0.02 eV (1.2%), where the percentages are of those energies' mean size.", "method": "Plane-wave PAW DFT in our DFT code. rev-vdW-DF2 made the structures and vibrations, from starts that learned potentials proposed, and r²SCAN+rVV10, optB88-vdW and RPBE are single points on those structures. optB88-vdW is close kin to rev-vdW-DF2, so their agreement shows little, and RPBE has no dispersion, so it binds large fragments too weakly. A star marks what is adsorbed. Each fragment is alone in its cell on a clean face, where a film that grows is crowded and rough. Energies are electronic, with no zero-point energy unless they say so. The slab is Ir72, with its lowest 36 atoms held, in a cell of 1.09 nm² by 25 Å, with a dipole correction. Its k-mesh is 2×2 shifted for structures and 3×3 shifted for energies, which are extrapolated from a Gaussian smearing of 0.2 eV. Each energy had a search for lower electronic states. rev-vdW-DF2's also tested for a magnet, and the other methods have spin only where it found one. Wavenumbers are with the slab held still, so by the reduced mass the stretch of a bond to one of its atoms is too low, by up to about half where that atom is much the lighter. Reactants and products are each at their lowest found, and apart, from runs that aren't among those timed here. Atoms count as bonded within 1.22 times the sum of their covalent radii plus 0.1 Å, and hollows of different stacking aren't told apart.", "search": "The learned potential PET-MAD began 18 scans and 40 guesses with the bonds half made, and refined the lowest, which it also tried at 24 other places. Another learned potential climbed from 32 copies of the lowest tops. DFT tried 3 of the lowest paths, and a lower one may exist. Moves between sites and conformers are taken to be faster than the step. One calculator jumped between all these structures, which is the likely cause of any warning on its trajectory's energy.", "known_errors": ["Against 15 barriers of small molecules on Ru, Rh, Ir and NiAl, derived from measurements (three are those of functionals that match molecular beams, one of them RPBE), the mean absolute error was 0.41 eV (46% of the mean size) in rev-vdW-DF2, 0.50 (55%) in r²SCAN+rVV10, 0.35 (39%) in optB88-vdW and 0.16 (18%) in RPBE. On average rev-vdW-DF2 put the 7 from the gas 0.56 eV (77%) too low, the 5 splittings on the surface 0.29 eV (31%) too low and the 3 recombinations 0.28 eV (22%) too high. In rev-vdW-DF2, 29 differences between them of over 0.2 eV (0.87 on average) were 58% off, and 86% had the right sign. So rev-vdW-DF2 missed our pass mark (0.2 eV and 25%, with differences under 50% off and 85% right in sign). RPBE met it. Trends between faces are barely tested. No measured case had a halogen, a precursor or a large ligand, or was on Mo or a silicide.", "A random 162 steps were searched again on PET-MAD alone, about three times as hard and from another seed. In rev-vdW-DF2 its top was over 0.1 eV lower (about 14% of a typical barrier) in 24, and that much higher in 11. Only 10 of the lower ones were converged saddles that lead to the products, and those were at most 0.5 eV lower.", "As a test of the program alone, VASP made r²SCAN+rVV10 single points on the same structures for 1099 steps of smaller fragments without spin. Its barriers differed from our DFT code's by a mean 0.004 eV (0.6% of their mean size), and by at most 0.03."], "outcome": "The top is a saddle that was converged on DFT's forces, with a negative curvature along its mode. DFT relaxations from its two sides gave the structures before and after it. Those could stop at 0.05 eV/Å, so either may be a shelf and no true minimum.", "top_above_the_reactants_eV": {"rev-vdW-DF2": 0.84, "r²SCAN+rVV10": 0.88, "optB88-vdW": 0.83, "RPBE": 0.85, "range": "0.05 eV, 6% of their mean size (0.05 eV without RPBE)"}, "reaction_energy_eV": {"rev-vdW-DF2": -0.31, "r²SCAN+rVV10": -0.3, "optB88-vdW": -0.36, "RPBE": -0.67, "range": "0.37 eV, 90% of their mean size (0.06 eV without RPBE)", "signs": "agree"}, "rates": {"about": "By transition-state theory, at kT/h over the highest in free energy of the top and the two sides, with no tunnelling, diffusion or count of equivalent paths. Where two fragments meet, a constant is per site, and is to be multiplied by both coverages. The adsorbate's atoms vibrate harmonically on a rigid slab, with imaginary modes and those under 50 cm⁻¹ raised to that, which understates the entropy of what is loosely bound.", "°C": [200, 300, 400], "forward": {"rev-vdW-DF2_zero_point_change_to_the_top_eV": -0.09, "rev-vdW-DF2_prefactor_over_the_top_at_300_°C_per_s": "1.3e+13", "log10_rate_constant_per_s": {"rev-vdW-DF2": [5.1, 6.5, 7.6], "r²SCAN+rVV10": [4.7, 6.2, 7.3], "optB88-vdW": [5.2, 6.6, 7.7], "RPBE": [5.0, 6.5, 7.5], "range": [0.5, 0.4, 0.4], "range_without_RPBE": [0.5, 0.4, 0.4]}}, "backward": {"rev-vdW-DF2_zero_point_change_to_the_top_eV": -0.07, "rev-vdW-DF2_prefactor_over_the_top_at_300_°C_per_s": "3.3e+12", "log10_rate_constant_per_s": {"rev-vdW-DF2": [1.0, 3.0, 4.5], "r²SCAN+rVV10": [0.7, 2.8, 4.3], "optB88-vdW": [0.6, 2.7, 4.2], "RPBE": [-3.0, -0.3, 1.7], "range": [4.0, 3.3, 2.8], "range_without_RPBE": [0.4, 0.3, 0.3]}}}, "in_rev-vdW-DF2": {"apart": {"cyclo[CCCH(O)CHCHCH]*": "O to 1 Ir; C to 2 Ir (×2); C to 1 Ir (×3)", "CHCHCHCCCHO*": "C to 2 Ir (×3); C to 1 Ir (×2); O to 1 Ir"}, "along_the_path": {"before": {"eV_against_the_top_on_the_structures_mesh": -0.83, "parting_C2–C10_Å": 1.55, "bonded": "O to 1 Ir; C to 2 Ir (×2); C to 1 Ir (×3)"}, "top": {"eV_against_the_top_on_the_structures_mesh": 0.0, "parting_C2–C10_Å": 2.22, "bonded": "O to 1 Ir; C to 2 Ir (×2); C to 1 Ir (×3)"}, "after": {"eV_against_the_top_on_the_structures_mesh": -0.74, "parting_C2–C10_Å": 3.49, "bonded": "O to 1 Ir; C to 2 Ir (×3); C to 1 Ir (×2)"}}, "at_the_top": {"bonds_to_the_slab_Å": {"O1–Ir(s)": [2.05], "C4–Ir(s)": [2.11, 2.16], "C5–Ir(s)": [1.98, 2.3], "C6–Ir(s)": [2.3], "C8–Ir(s)": [2.19], "C10–Ir(s)": [1.96]}, "own_bonds_Å": {"O1–C2": 1.3, "C2–C4": 1.48, "C4–C5": 1.44, "C5–C6": 1.46, "C6–C8": 1.48, "C8–C10": 1.45}, "bader_charge_e": -0.81, "bader_charges_e": {"O1": -1.03, "C2": 0.72, "C4": -0.19, "C5": -0.18, "C6": -0.06, "C8": -0.1, "C10": -0.2}, "work_function_eV": {"clean": 5.53, "with_it": 4.79}, "d_band_centre_of_the_bonded_atoms_when_clean_eV": -2.1, "largest_move_of_a_slab_atom_Å": 0.17, "wavenumbers_cm-1": "410i 149 209 233 297 314 356 381 398 443 469 544 561 625 691 783 805 865 882 899 935 1022 1083 1137 1225 1250 1282 1307 1332 2933 2970 3005 3033", "structure_Å": "O1 0.00 0.00 1.58; C2 -0.39 1.24 1.69; H3 -0.28 1.64 2.72; C4 -0.34 2.28 0.64; C5 -1.28 3.36 0.57; C6 -2.67 3.49 1.02; H7 -2.93 4.47 1.43; C8 -3.32 2.35 1.72; H9 -3.90 2.64 2.61; C10 -2.60 1.09 1.76; H11 -2.62 0.47 2.66; Ir(s) -0.40 -1.32 0.06; Ir(s) -1.10 2.05 -1.31; Ir(s) 1.35 2.91 -0.56; Ir(s) -0.72 4.76 -0.71; Ir(s) -3.23 3.84 -1.19; Ir(s) -4.72 1.98 0.07; Ir(s) -2.69 0.20 0.01"}}, "run_times": ["a search for a fragment's poses with the learned potential PET-MAD (83 atoms): 859 s on 16 vCPUs (AMD EPYC).", "a search for a step's saddles with the learned potential PET-MAD (83 atoms): 764 s on 16 vCPUs (AMD EPYC).", "rev-vdW-DF2 search for a saddle and its ends in our DFT code, with the learned potential PET-MAD choosing the steps, 2 runs (83 atoms): 581 to 692 s each on 16 vCPUs (AMD EPYC).", "rev-vdW-DF2 relaxation of a slab in our DFT code (72 atoms): 37 s on 16 vCPUs (AMD EPYC).", "rev-vdW-DF2 single point on a slab in our DFT code, with a search for lower electronic states, 3 runs (72 to 83 atoms): 23 to 591 s each on 16 vCPUs (AMD EPYC, Intel Xeon).", "r²SCAN+rVV10 single point on a slab in our DFT code, with a search for lower electronic states, 2 runs (72 to 83 atoms): 120 to 261 s each on 16 vCPUs (AMD EPYC, Intel Xeon).", "optB88-vdW single point on a slab in our DFT code, with a search for lower electronic states, 2 runs (72 to 83 atoms): 48 to 68 s each on 16 vCPUs (AMD EPYC).", "RPBE single point on a slab in our DFT code, with a search for lower electronic states, 2 runs (72 to 83 atoms): 37 to 43 s each on 16 vCPUs (AMD EPYC).", "searches for saddles and their ends with a learned potential, and not DFT (83 atoms): 22 s on one shared H100.", "rev-vdW-DF2 force constants of an adsorbate by finite differences in our DFT code, 2 runs (83 atoms): 754 to 1,892 s each on 16 vCPUs (AMD EPYC, Intel Xeon)."]}